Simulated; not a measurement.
{"formula": "NaAgMnTe3", "space_group": "P2_1/m", "property": "Bader charges", "method": {"name": "r²SCAN+rVV10, with Bader's analysis of the density", "program": "our DFT code", "known_error": "In our tests on over 100 crystals, our DFT code's and VASP's mean charges of an element differed by 0.01 e in the median, and by about 0.3 e at most, in perchlorates, where our DFT code's match a calculation with all the electrons."}, "notes": ["Sites are numbered by element in the order of the structure's list, and are given only where an element's atoms differ by 0.05 e or more.", "A Bader charge is not an oxidation state: in a salt it's usually smaller, and in an alloy it also counts how the atoms share the space.", "Our own script averages the atoms' charges, and gives any maximum of the density on a bond between two like atoms of a non-metal or metalloid to those atoms.", "Electrons between the atoms, as in an electride, count as an atom's unless the density has a maximum there.", "The values leave out spin–orbit coupling.", "The remaining notes are on the crystal's structure and ground state.", "r²SCAN+rVV10 can give a metal moments that are too large, or that the real one lacks, and can choose the wrong order."], "values": {"mean_charges_e": {"Na": 0.86, "Ag": 0.03, "Mn": 0.92, "Te": -0.6}, "charges_of_unlike_sites_e": {"Te1": -0.64, "Te2": -0.62, "Te3": -0.55}, "mean_basin_volumes_Å3": {"Na": 10.3, "Ag": 20.6, "Mn": 12.8, "Te": 37.6}}, "structure": {"cell": {"a": 8.381, "b": 4.045, "c": 9.515, "beta": 104.03}, "sites": [["Na", "2e", 0.1991, 0.25, 0.2685], ["Ag", "2e", 0.0644, 0.25, 0.599], ["Mn", "2e", 0.6761, 0.25, 0.1524], ["Te", "2e", 0.116, 0.25, 0.8969], ["Te", "2e", 0.554, 0.25, 0.8549], ["Te", "2e", 0.7186, 0.25, 0.4511]], "relaxed_in": "r²SCAN+rVV10", "starting_structure": "a calculated one from the Alexandria database"}, "ground_state": {"method": "r²SCAN+rVV10", "program": "our DFT code", "energy_above_hull_meV_per_atom": 61, "magnetic_order": "ferromagnetic"}, "run_times": {"this_property": ["Our DFT code, r²SCAN+rVV10 single point with Bader charges (12 atoms, 288 k-points, spin-polarised): 71 s on 16 vCPUs (Intel Xeon)."]}}